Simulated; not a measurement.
{"formula": "Rb2Ag2PaSe4", "space_group": "C2/m", "property": "refractive index and optical absorption", "method": {"name": "r²SCAN+rVV10 by independent particles, moved to HSE06's gap, without excitons, local fields, phonons or spin–orbit coupling", "program": "dft", "known_error": "We have no test on magnets, and in our tests on 54 other crystals with direct gaps over 1.2 eV, it missed the refractive index measured below the gap by 3% on average."}, "notes": ["Spin–orbit coupling, which is left out, splits a partly filled f shell, and may change the gap and this spectrum markedly.", "The onsets share the error of HSE06's gap. We have no test on such magnets, and in our tests on four magnetic dioxides of actinides HSE06 missed the measured gap by 0.3 eV on average.", "The remaining notes are on the crystal's structure and ground state.", "Few compounds of Pa have been made, so a missing competing phase is likelier than usual.", "A partly filled 5f shell has several states in r²SCAN, and a calculation can end in one that is up to 0.1 eV per atom above the lowest, with another gap and another ranking of the magnetic orders.", "r²SCAN puts the filled 5f levels of protactinium too high and the empty ones too low, so the real gap may be much wider than r²SCAN's.", "With spin–orbit coupling a gap in r²SCAN+rVV10 is usually too narrow, so it needn't be nearer the real one than the gap without.", "r²SCAN+rVV10 can choose the wrong magnetic order, or give one to a crystal that really has none."], "caution": "Some of these results are doubtful; see the notes after them.", "structure": {"cell": {"a": 15.514, "b": 4.277, "c": 8.108, "beta": 109.8}, "sites": [["Rb", "4i", 0.1353, 0, 0.5709], ["Ag", "4i", 0.3167, 0, 0.0145], ["Pa", "2a", 0, 0, 0], ["Se", "4i", 0.1934, 0, 0.1942], ["Se", "4i", 0.488, 0, 0.2355]], "relaxed_in": "r²SCAN+rVV10", "starting_structure": "a calculated one from the Alexandria database"}, "values": {"refractive_index_at_long_wavelengths": 2.31, "electronic_permittivity": 5.35, "refractive_index_at_589_nm": 2.45, "refractive_index_at_589_nm_by_polarisation": {"nearly perpendicular to the ab plane": 2.33, "at 3° from b": 2.47, "at 7° from a": 2.54}, "birefringence_at_long_wavelengths": 0.149, "birefringence_at_589_nm": 0.206, "abbe_number": null, "onset_of_direct_absorption_at_1_per_μm_eV": 2.95, "onset_above_band_gap_eV": 0.95, "onset_of_direct_absorption_at_10_per_μm_eV": 3.76, "direct_absorption_at_589_nm_per_μm": 0.57, "efficiency_of_an_ideal_solar_cell_0.5_μm_thick_by_direct_absorption_percent": 10.0}, "ground_state": {"method": "r²SCAN+rVV10", "program": "dft", "energy_above_hull_meV_per_atom": 0, "magnetic_order": "antiferromagnetic"}, "notes_on_the_results": {"notes": ["Every transition is moved up by 1.21 eV, which makes the least direct gap 2.00 eV, as in HSE06. That is also its band gap.", "The transition across r²SCAN+rVV10's least direct gap is forbidden or nearly so: its Kane energy 2|p|²/m is under 0.01 eV. The first transition at that point whose mean Kane energy is 1 eV or more lies 2.63 eV higher.", "Direct absorption that is under 1 per μm, but can still matter in a thick piece, begins at the least direct gap of 2.00 eV.", "Some polarisation reaches 1 per μm at 2.04 eV, but from 2.55 to 2.73 eV none does, and only at 3.15 eV do they all. The first polarisation lies at 4° from a and the last at 18° from a, 15° apart. In between, the strongest absorption falls back to 0.07 per μm, at 2.59 eV.", "Up to 9 eV, the mean ε₂, smoothed by 0.1 eV, has peaks of 6.9 at 4.8 eV, 5.8 at 6.0 eV and 6.3 at 7.4 eV.", "Light of 589 nm lies above the direct gap, so the index there is the real part of a complex one, which we haven't tested and which can change fast with the wavelength. The mean index rises by 0.0669 from 656 to 486 nm, for an Abbe number of 21.6, which doesn't count, since the crystal absorbs at or near those wavelengths.", "Sunlight (AM1.5G) offers 14.5 mA/cm² above the band gap of 2.00 eV, of which a film 500 nm thick on a mirror, with no reflection at its front, absorbs 6.5. With only the radiative loss of a perfect absorber with that gap, a film's efficiency would be 10.0%. That is as uncertain as the absorption near the edge.", "The shift exceeds the gap that it corrects, so the strength of the absorption near the edge is uncertain. Where that absorption is strong, the index is uncertain too, even at long wavelengths. In a magnet one shift for all transitions is crude, and those within an ion's own shell, which colour many such crystals, are missing. With Pa, spin–orbit coupling could lower the edge by anything from almost nothing to about 1.2 eV, and no value from this spectrum is corrected for that. If p, d or f levels of Pa form a band edge, spin–orbit coupling mixes them, which can brighten a weak or forbidden transition, though not one that parity forbids, and can shrink the spread between polarisations. r²SCAN+rVV10 misplaces the f levels of Pa, so the transitions from or to them are unreliable.", "A weaker band lies below the main absorption, and the onset at 1 per μm may be either's.", "The remaining notes are on the crystal's structure and ground state.", "The ground state's moments on protactinium are the spins alone, without the orbital moments that spin–orbit coupling brings. The real moments on protactinium, and their order, may be quite different, or they may vanish.", "The ground state's band edges weren't searched for again with spin–orbit coupling, so its gap with that may be too wide."]}, "run_times": {"this_property": ["HSE06 single point with band energies, 2 runs (18 atoms, 18 k-points, bands at 7 k-points, spin-polarised): 5.9 to 6.7 min each on 32 vCPUs (AMD EPYC).", "PBEsol+U single point, 2 runs (18 atoms, 8 k-points, spin-polarised): 12 s to 4.1 min each on 4 vCPUs (AMD EPYC).", "PBEsol+U search for the lowest filling of the orbitals (18 atoms, 8 k-points, spin-polarised, light settings): 4.2 min on 4 vCPUs (Intel Xeon).", "r²SCAN+rVV10 single point with independent-particle optics (18 atoms, 96 k-points, 114 empty bands, k·p interpolation between the k-points, spin-polarised): 1.7 h on 32 vCPUs (Intel Xeon).", "r²SCAN+rVV10 single point with independent-particle optics (18 atoms, 96 k-points, 1 k-point for the optics, 52 empty bands, spin-polarised): 12 min on 16 vCPUs (Intel Xeon).", "Together these used 64 vCPU-hours."]}}